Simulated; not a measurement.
{"title": "Sn (second layer) + Si (top layer) → Sn (top layer) + Si (second layer), on Cl-covered Si(001)-2×1, strained by +1.5% in its plane", "sort": "direct exchange between the top two layers", "process": "epitaxy on Si from the vapour, or its doping, pretreatment or contamination", "equation": "Sn (second layer) + Si (top layer) → Sn (top layer) + Si (second layer)", "surface": "Cl-covered Si(001)-2×1, strained by +1.5% in its plane: rows of dimers, eight to a cell. Each dangling bond bears Cl.", "series": [{"series": "direct exchange between the top two layers, as the cover changes (dopant: Sn; crystal: Si; face: (001)-2×1; strain: strained by +1.5% in its plane)", "what_changes": "the cover", "here": "Cl"}, {"series": "direct exchange between the top two layers, as the dopant changes (crystal: Si; face: (001)-2×1; cover: Cl; strain: strained by +1.5% in its plane)", "what_changes": "the dopant", "here": "Sn"}, {"series": "direct exchange between the top two layers, as the strain changes (dopant: Sn; crystal: Si; face: (001)-2×1; cover: Cl)", "what_changes": "the strain", "here": "strained by +1.5% in its plane"}], "method": {"slab": "The slab has 7 atomic layers, and was built, before its strain, at the bulk's r²SCAN+rVV10 lattice constants. Its lowest two layers are held, as is the underside's ending of H. The top's reconstruction and cover were chosen, and weren't tested against others. For this record DFT relaxed all but the 64 held atoms of the slab's 160 (SnSi₁₁₁H₃₂Cl₁₆), in a periodic cell of 15.61 by 15.61 Å at 90° (2.44 nm²) that is 25 Å high.", "dft": "Plane-wave PAW DFT in our DFT code, with a cutoff of 510 eV (around which the plane waves fade out), the single k-point (0.25, 0.25), Gaussian smearing of 0.02 eV and a dipole correction. Structures were converged on r²SCAN+rVV10's own forces, to 0.03 eV/Å unless a doubt says otherwise, by our optimiser, in which a learned potential only chooses the next point. Each energy is then a single point with a search for lower electronic states, magnetic ones included. The values in HSE06-D3(BJ), rev-vdW-DF2 and RPBE are such single points on r²SCAN+rVV10's structures, and not those methods' own minima or saddles. RPBE has no dispersion term, so can put a state that dispersion binds, as it does a large adsorbed molecule, far too high.", "search": "Paths were searched with the potential PET-MAD (PET-MAD-S 1.6, learned from r²SCAN without spin), with D3(BJ) added. It relaxed 32 chains of images to 2 given ends, and found 32 paths, repeats included. 5 of the lowest paths were then tried in DFT. The record gives one that runs downhill from the gas if there is one, and otherwise the lowest, preferring those without side reactions. Each saddle has a negative curvature in DFT, and was followed down on both sides. A lower path, or another reaction altogether, may exist.", "zero_point_terms": "They are harmonic, from the vibrations of 8 atoms at and around the reacting bonds, with all the others held. Each is for r²SCAN+rVV10's own states, and needn't suit a method whose value is between others.", "warnings": "The optimiser's points go through the program's interface for dynamics, which can warn of a trajectory's energy whenever the search jumps to an unrelated structure. A real change of electronic state at a given structure shows against its single point, and is then listed as a doubt."}, "known_errors": ["This sort of step hasn't been checked against measurements. Where 17 of our saddles' energies from the gas were set against experiments, mostly for small molecules on silicon and metals, r²SCAN+rVV10 was off by 0.38 eV on average (70% of their mean size), and too low in 16. On the same structures the error was 0.30 eV (55%) in rev-vdW-DF2, 0.28 eV (51%) in RPBE.", "In 94 random steps of this kind, a second search with two to four times the tries found a path more than 0.1 eV lower, or one with no barrier, in 6, where barriers averaged 1.0 eV. Six slower ones hadn't ended, and neither search can find a mechanism that wasn't among its routes.", "On our structures, mostly of non-metals, VASP's single points repeated 133 of r²SCAN+rVV10's barriers to 0.008 eV on average (1% of their mean size), and 159 reaction energies to 0.012 eV (1%). A finer k-mesh moved such values by under 0.01 eV on average (under 1%), and by 0.17 eV at most.", "Energies are electronic ones, extrapolated to no smearing, with no zero-point, thermal or entropy terms and no spin–orbit coupling. They hold for this slab and coverage, and the slab's size wasn't varied for this case."], "reacting_bonds": {"site_and_mechanism": "the two bonded atoms swap places directly, with no adatom or vacancy to help"}, "outcome": "Three saddles were found on the path.", "values": [{"quantity": "barrier", "definition": "The energy of saddle 2 less that of the surface before the step. It's the path's largest rise from a minimum to a later saddle.", "eV": {"r²SCAN+rVV10": 3.35, "HSE06-D3(BJ)": 3.49, "rev-vdW-DF2": 3.01, "RPBE": 3.06}, "agreement": "The slab's 3 methods with dispersion span 0.48 eV, or 14% of r²SCAN+rVV10's value.", "zero_point_term_to_add_eV": {"r²SCAN+rVV10": -0.05}}, {"quantity": "reverse barrier", "definition": "The energy of saddle 2 less that of the path's end. It's the largest such rise on the way back from the path's end.", "eV": {"r²SCAN+rVV10": 3.29, "HSE06-D3(BJ)": 3.42, "rev-vdW-DF2": 2.97, "RPBE": 3.08}, "agreement": "The slab's 3 methods with dispersion span 0.45 eV, or 14% of r²SCAN+rVV10's value.", "zero_point_term_to_add_eV": {"r²SCAN+rVV10": -0.04}}, {"quantity": "reaction energy", "definition": "The energy of the path's end less that of the surface before the step. It's negative where the step releases energy. The product is the minimum in which this path ends, and may not be the lowest.", "eV": {"r²SCAN+rVV10": 0.05, "HSE06-D3(BJ)": 0.08, "rev-vdW-DF2": 0.04, "RPBE": -0.02}, "agreement": "The slab's 3 methods with dispersion agree on the sign, and span 0.04 eV.", "zero_point_term_to_add_eV": {"r²SCAN+rVV10": -0.01}}], "rate_constants": {"about": "log₁₀ of rates in s⁻¹ over one saddle at one site, by harmonic transition-state theory. Each takes its method's energies, and r²SCAN+rVV10's quantum vibrations of the atoms that the zero-point terms cover, with those under 50 cm⁻¹ raised to that. The spread is that of the methods with dispersion. It isn't the whole error, since tunnelling, other paths, anharmonic motion and the other atoms' entropy are left out. None is given where a barrier is too low for the theory, or from a molecule that the method binds by under 3kT. They haven't been checked against measurements, and aren't rates of growth or etching.", "tables": [{"of": "From the surface before the step over saddle 2.", "rates": [{"celsius": 400, "log10_per_second": {"r²SCAN+rVV10": -11.4, "HSE06-D3(BJ)": -12.5, "rev-vdW-DF2": -8.9, "RPBE": -9.3}, "spread_in_decades": 3.6}, {"celsius": 600, "log10_per_second": {"r²SCAN+rVV10": -5.7, "HSE06-D3(BJ)": -6.6, "rev-vdW-DF2": -3.8, "RPBE": -4.0}, "spread_in_decades": 2.8}, {"celsius": 800, "log10_per_second": {"r²SCAN+rVV10": -2.1, "HSE06-D3(BJ)": -2.8, "rev-vdW-DF2": -0.5, "RPBE": -0.8}, "spread_in_decades": 2.3}, {"celsius": 1000, "log10_per_second": {"r²SCAN+rVV10": 0.3, "HSE06-D3(BJ)": -0.2, "rev-vdW-DF2": 1.7, "RPBE": 1.5}, "spread_in_decades": 1.9}]}, {"of": "Backwards from the path's end over saddle 2.", "rates": [{"celsius": 400, "log10_per_second": {"r²SCAN+rVV10": -11.4, "HSE06-D3(BJ)": -12.3, "rev-vdW-DF2": -8.9, "RPBE": -9.8}, "spread_in_decades": 3.4}, {"celsius": 600, "log10_per_second": {"r²SCAN+rVV10": -5.7, "HSE06-D3(BJ)": -6.4, "rev-vdW-DF2": -3.9, "RPBE": -4.5}, "spread_in_decades": 2.5}, {"celsius": 800, "log10_per_second": {"r²SCAN+rVV10": -2.2, "HSE06-D3(BJ)": -2.8, "rev-vdW-DF2": -0.7, "RPBE": -1.2}, "spread_in_decades": 2.1}, {"celsius": 1000, "log10_per_second": {"r²SCAN+rVV10": 0.2, "HSE06-D3(BJ)": -0.2, "rev-vdW-DF2": 1.5, "RPBE": 1.1}, "spread_in_decades": 1.7}]}]}, "notes": ["HSE06-D3(BJ)'s values are less sure, since the program warned of saddle 1 (dispersion reference change)."], "states": {"about": "All of these are r²SCAN+rVV10's, unless a key names another method. An atom's number is its place in the cell, and a bonded neighbour is any atom within about 1.3 times the sum of the covalent radii, which at a saddle can be a mere contact. Energies count from the surface before the step, with any arriving gas far away. An imaginary wavenumber is from DFT's curvature along a direction that the optimiser's model gave, so its size is a lower limit. Bader's charges are left out where their basins were doubtful, and on a slab with covalent bonds between like atoms, where their signs can mislead. Löwdin's are on another scale, and are too positive by the electrons that their orbitals miss, as their mean shows. A slab's gap and edges are those of the whole thin slab at its k-points, surface states and underside included, so they aren't the material's own. Those points omit Γ, so they can overstate even the slab's gap, and serve only to compare states. The dipole is the whole cell's, and is positive where its positive end is on top.", "in_order": [{"state": "the surface before the step", "is": "a minimum", "energy_eV": 0.0, "bonded_neighbours_Å": {"Si11": "Cl159 2.06, Si27 2.36, Si12 2.42, Sn23 2.57", "Sn23": "Si11 2.57, Si7 2.57, Si38 2.57, Si39 2.59"}, "loewdin_charges_e": {"Si11": 0.33, "Sn23": 0.13, "mean of all atoms": 0.04}, "gap_eV": {"r²SCAN+rVV10": 1.69, "HSE06-D3(BJ)": 2.15}, "band_edges_from_the_vacuum_eV": {"r²SCAN+rVV10": {"highest_filled": -6.38, "lowest_empty": -4.69}, "HSE06-D3(BJ)": {"highest_filled": -6.71, "lowest_empty": -4.56}}, "dipole_e_Å": -1.23}, {"state": "the path's start", "is": "a minimum", "energy_eV": 0.0}, {"state": "saddle 1", "is": "a saddle", "energy_eV": 2.96, "imaginary_wavenumber_per_cm": 79, "bonded_neighbours_Å": {"Si11": "Cl159 2.08, Si12 2.42, Si7 2.87, Sn23 2.88", "Sn23": "Si39 2.60, Si38 2.62, Si7 2.84, Si11 2.88, Si27 3.06"}, "loewdin_charges_e": {"Si11": 0.29, "Sn23": 0.12, "mean of all atoms": 0.04}, "gap_eV": {"r²SCAN+rVV10": 0.57, "HSE06-D3(BJ)": 0.91}, "dipole_e_Å": -1.21, "other_bonds_since_the_reactants": "Si7–Si11 and Sn23–Si27 formed, and Si11–Si27 parted"}, {"state": "intermediate 1", "is": "a minimum", "energy_eV": 1.92, "other_bonds_since_the_reactants": "Si7–Si11 and Sn23–Si27 formed, and Si7–Sn23 and Si11–Si27 parted"}, {"state": "saddle 2", "is": "a saddle", "energy_eV": 3.35, "imaginary_wavenumber_per_cm": 182, "bonded_neighbours_Å": {"Si11": "Si7 2.37, Si12 2.40, Si39 2.62, Sn23 2.41, Cl159 2.45", "Sn23": "Si11 2.41, Si27 2.62, Si38 2.69, Cl159 2.78"}, "loewdin_charges_e": {"Si11": 0.15, "Sn23": 0.46, "mean of all atoms": 0.04}, "gap_eV": {"r²SCAN+rVV10": 0.79, "HSE06-D3(BJ)": 1.15}, "dipole_e_Å": -1.3, "other_bonds_since_the_reactants": "Si7–Si11, Si11–Si39, Sn23–Si27 and Sn23–Cl159 formed, and Si7–Sn23, Si11–Si27 and Sn23–Si39 parted"}, {"state": "intermediate 2", "is": "a minimum", "energy_eV": 2.4, "other_bonds_since_the_reactants": "Si7–Si11, Si11–Si39, Sn23–Si27 and Sn23–Cl159 formed, and Si7–Sn23, Si11–Si27, Si11–Cl159 and Sn23–Si39 parted"}, {"state": "saddle 3", "is": "a saddle", "energy_eV": 3.21, "imaginary_wavenumber_per_cm": 186, "bonded_neighbours_Å": {"Si11": "Si39 2.32, Si7 2.35, Si12 2.60, Sn23 2.48", "Sn23": "Cl159 2.34, Si11 2.48, Si27 2.59"}, "loewdin_charges_e": {"Si11": 0.06, "Sn23": 0.64, "mean of all atoms": 0.04}, "gap_eV": {"r²SCAN+rVV10": 0.45, "HSE06-D3(BJ)": 0.77}, "dipole_e_Å": -1.16, "other_bonds_since_the_reactants": "Si7–Si11, Si11–Si39, Sn23–Si27 and Sn23–Cl159 formed, and Si7–Sn23, Si11–Si27, Si11–Cl159, Sn23–Si38 and Sn23–Si39 parted"}, {"state": "the path's end", "is": "a minimum", "energy_eV": 0.05, "bonded_neighbours_Å": {"Si11": "Si7 2.35, Si39 2.37, Si38 2.38, Sn23 2.58", "Sn23": "Cl159 2.34, Si11 2.58, Si27 2.58, Si12 2.64"}, "loewdin_charges_e": {"Si11": -0.06, "Sn23": 0.51, "mean of all atoms": 0.04}, "gap_eV": {"r²SCAN+rVV10": 1.69, "HSE06-D3(BJ)": 2.15}, "dipole_e_Å": -1.33, "other_bonds_since_the_reactants": "Si7–Si11, Si11–Si38, Si11–Si39, Si12–Sn23, Sn23–Si27 and Sn23–Cl159 formed, and Si7–Sn23, Si11–Si12, Si11–Si27, Si11–Cl159, Sn23–Si38 and Sn23–Si39 parted"}]}, "structures": {"about": "Positions in Å of the reacting groups and the atoms that hold them, with the vacuum along +z. The slab is periodic in its plane, so two bonded atoms may be printed a cell apart. The minima and saddles are r²SCAN+rVV10's.", "the path's start": "Si7 8.63 3.72 15.05; Si11 8.63 7.98 15.05; Si12 11.04 7.83 14.91; Sn23 7.82 5.85 13.87; Si27 7.93 9.79 13.71; Si38 5.71 5.85 12.39; Si39 9.80 5.85 12.20; Cl159 8.06 8.08 17.03", "saddle 1": "Si7 8.69 4.05 15.09; Si11 9.52 6.57 16.20; Si12 11.28 7.71 15.00; Sn23 7.89 6.47 13.83; Si27 7.86 9.53 13.63; Si38 5.77 5.89 12.40; Si39 9.84 5.90 12.20; Cl159 8.37 7.92 17.29", "saddle 2": "Si7 9.05 3.83 15.21; Si11 9.14 6.18 14.91; Si12 11.20 7.41 14.95; Sn23 7.17 7.37 14.20; Si27 7.70 9.86 13.57; Si38 5.70 6.02 12.41; Si39 9.82 5.78 12.41; Cl159 7.92 7.04 16.86", "saddle 3": "Si7 8.91 3.84 15.11; Si11 8.92 6.04 14.30; Si12 11.01 7.47 14.88; Sn23 7.46 7.89 15.08; Si27 7.74 9.99 13.60; Si38 5.98 5.91 12.57; Si39 9.91 5.84 12.21; Cl159 7.46 8.12 17.40", "the path's end": "Si7 8.54 3.84 14.88; Si11 7.87 5.74 13.68; Si12 11.17 7.80 14.94; Sn23 8.54 7.80 15.09; Si27 7.87 9.86 13.68; Si38 5.84 5.83 12.44; Si39 9.74 5.85 12.24; Cl159 7.78 7.80 17.30"}, "run_times": ["r²SCAN+rVV10 relaxation in our DFT code, with the learned potential PET-MAD choosing the steps, 4 runs (160 atoms): 65 to 172 s each on 16 vCPUs (AMD EPYC, Intel Xeon).", "r²SCAN+rVV10 single point in our DFT code, with a search for lower electronic states, 11 runs (160 atoms): 104 to 429 s each on 16 vCPUs (AMD EPYC, Intel Xeon).", "search for the step's paths with the learned potential PET-MAD and D3(BJ) (160 atoms): 7,699 s on 16 vCPUs (AMD EPYC).", "r²SCAN+rVV10 search for saddles and their ends in our DFT code, with the learned potential PET-MAD choosing the steps (160 atoms): 9,239 s on 16 vCPUs (AMD EPYC).", "rev-vdW-DF2 single point in our DFT code, with a search for lower electronic states (160 atoms): 111 s on 16 vCPUs (AMD EPYC).", "RPBE single point in our DFT code, with a search for lower electronic states (160 atoms): 140 s on 16 vCPUs (Intel Xeon).", "HSE06-D3(BJ) single point in our DFT code, with a search for lower electronic states (160 atoms): 23 s on one H100.", "rev-vdW-DF2 single points on 4 structures in our DFT code, with a search for lower electronic states (160 atoms): 449 s on 16 vCPUs (AMD EPYC).", "RPBE single points on 4 structures in our DFT code, with a search for lower electronic states (160 atoms): 515 s on 16 vCPUs (Intel Xeon).", "HSE06-D3(BJ) single points on 4 structures in our DFT code, with a search for lower electronic states (160 atoms): 90 s on one H100.", "r²SCAN+rVV10 force constants by finite differences in our DFT code, 5 runs (160 atoms): 688 to 2,195 s each on 16 vCPUs (AMD EPYC, Intel Xeon, Intel Xeon 6975P-C)."]}